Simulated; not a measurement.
{"film": "amorphous In–Ga oxide (In:Ga = 3:1)", "defect": "an oxygen vacancy", "method": "Plane-wave PAW DFT in VASP 6.6.1, with the potentials In_d, Ga_d_GW, Zn, O and H, at 450 eV, in a periodic amorphous cell of about 72 metal atoms, made self-consistent at the one k-point (¼, ¼, ¼). Each run begins with a rough one in PBEsol, which in a charged cell gives a BRMIX warning, as it starts from neutral atoms. Every run is a single point at a structure that r²SCAN relaxed in our DFT code, in a cell that a learned potential had quenched. A defect's structure is a minimum from a search about one site. It needn't be the lowest there, nor its charge the stable one. The cell has one defect for about 100 O, and a uniform background cancels any charge. Its O are matched to the perfect film's by the least movement, which also names any vacant site, and a distance from the defect is from the nearest of that site and its H. The O K edge is the absorption of X-rays by one O's 1s electron, in the dipole approximation, as the mean of three polarisations. The cell is made self-consistent, without spin, with a whole 1s electron or half of one taken from that O and from the cell, in the meta-GGA r²SCAN or LAK. With that density held, the empty levels are found at four special k-points. A line's energy is its level, plus the cost in total energy of the whole hole in the same functional, plus one constant for each method, which puts crystalline ZnO's highest peak at 537.6 eV, the median of seven published spectra, which span 1.1 eV. Lines are Gaussians, 1 eV wide at half height, and there are no vibrations or excitations of a second electron. Everything is for 528 to 548 eV. The edge is where the cross-section first reaches 0.25 Mb, the mean energy is weighted by it, and a peak is a maximum that stands out by 3% of the highest. An initial-state shift is the depth of r²SCAN's 1s level with no hole, less the mean in the perfect cell. For that, the levels of the half of the atoms that lie furthest from the defect are aligned with the perfect cell's. The O is the hydroxyl's, or at a vacancy the one within 4 Å whose level the vacancy changes most, up or down. It's compared with the O at the same site of the perfect film. A film's spectrum would be the mean over all its O. The initial-state shifts aren't corrected for the charged defect's periodic images or background. In, Ga and Zn count as bonded to O within 2.65, 2.35 and 2.5 Å, and to H within 2.45, 2.2 and 2.25, and H to O within 1.3.", "film's_making": "The film is modelled by 8 cubic, periodic and stoichiometric cells of 180 atoms, with no surface and no hydrogen of their own. A learned potential cooled each from a melt, at 10 K/ps from 1,900 to 700 K, at no pressure. r²SCAN relaxed the cells to zero pressure, though a cube keeps a shear stress of about 1 GPa, and aged them: it put a vacancy (neutral, and +2) or a proton at each O, or a hydride beside each metal atom, relaxed, undid that and relaxed again, and kept any form that was over 0.04 eV lower with no O–O or metal–metal bond. A wider search can still find lower ones. A sputtered or ALD film isn't made so, and its structure may differ.", "known_errors": "At three sites in r²SCAN with a whole hole, a 3×3×3 mesh in place of the four k-points changed the cross-section by 1% on average, and moved the edge and peaks by at most 0.1 eV, though a faint peak can come or go. No larger cell was tried, and no second code has repeated a spectrum.", "lab_check": "Six measured peaks of crystalline β-Ga₂O₃, In₂O₃ and Mg(OH)₂ were compared with our nearest ones. On the scale that we had fixed beforehand, from the highest peaks of ZnO and MgO, r²SCAN's with a whole hole were 1.0 eV off on average, or 30% of the peaks' spacing, which misses our bar of 15%. That matched different peaks of MgO, so after seeing the spectra we set the scale here on ZnO alone. On it the miss is 0.5 eV (15%) with a whole hole in either functional, which is no fresh test. Half a hole does as well on the oxides, but gives no separate first peak in the hydroxide. The heights weren't checked, and we found no measured spectrum of a film like these or of a defect.", "series": "O K edges: oxygen vacancies in amorphous In–Ga oxide (In:Ga = 3:1)", "cell": {"name": "cell 2, site 144", "atoms_with_no_defect": "In54 Ga18 O108", "side_Å": 13.36, "film's_density_g/cm³": 6.51}, "charge": "+2", "metals_about_the_vacant_site_in_the_perfect_film": "In3Ga", "atoms_within_4_Å_of_the_defect_or_described_below,_by_their_numbers_in_this_cell,_xyz_in_Å": "the vacant site: 0.00 0.00 0.00; In 8: 1.88 -1.32 0.64; O 139: 0.11 -2.27 0.77; In 33: -1.40 -1.88 -0.56; O 89: 2.40 0.62 0.02; In 13: -0.85 2.37 0.87; O 112: -1.41 2.00 -1.11; O 159: 1.22 0.76 -2.64; Ga 66: 2.04 1.78 -1.38; O 146: 0.99 3.00 -0.47; O 98: -2.93 -0.57 -1.20; O 78: -2.39 -1.51 1.57; O 93: 0.32 2.09 2.50; O 104: -0.66 -2.02 -2.57; O 109: 0.72 -0.92 3.20; O 133: 2.55 -1.85 -1.32; Ga 62: -2.63 1.03 -2.06; In 3: 1.29 -1.24 -3.08; O 111: -2.82 1.90 1.46; In 10: -0.91 -2.20 2.98; Ga 65: 0.10 0.75 3.75", "about_this_form": ["The film doesn't go back once this defect is undone, so its changes include a lasting rearrangement."], "O": "atom 109", "is": "the most changed O within 4 Å", "neighbours_(and_how_many_O_each_metal_has)": "Ga at 1.86 Å (4 O), In at 2.09 Å (6 O), In at 2.15 Å (6 O)", "from_the_defect_Å": 3.41, "in_the_perfect_film": "Ga at 1.90 Å (4 O), In at 2.13 Å (6 O), In at 2.13 Å (5 O), In at 2.49 Å (6 O)", "moved_from_there_Å": 0.14, "initial-state_shift_in_r²SCAN_eV": -0.09, "of_which_the_change_from_the_perfect_film_eV": -0.72, "absorption_in_the_perfect_film": {"cross-section_in_Mb_at_every_0.5_eV_from_528_eV": {"r²SCAN, whole hole": "0.00 0.00 0.00 0.00 0.00 0.01 0.03 0.07 0.16 0.36 0.58 0.71 0.86 1.12 1.21 1.12 0.96 0.82 0.86 0.96 0.90 0.76 0.65 0.53 0.46 0.45 0.42 0.34 0.26 0.23 0.21 0.21 0.22 0.25 0.26 0.25 0.25 0.28 0.32 0.36 0.40", "r²SCAN, half a hole": "0.00 0.00 0.00 0.00 0.00 0.02 0.06 0.12 0.23 0.38 0.51 0.62 0.79 0.96 1.08 1.15 1.11 0.99 1.08 1.23 1.19 1.11 0.94 0.74 0.69 0.67 0.56 0.42 0.34 0.30 0.27 0.26 0.28 0.29 0.27 0.27 0.29 0.32 0.35 0.39 0.43", "LAK, whole hole": "0.00 0.00 0.00 0.00 0.00 0.01 0.03 0.08 0.18 0.37 0.57 0.68 0.83 1.10 1.21 1.12 0.96 0.84 0.84 0.91 0.83 0.70 0.60 0.49 0.43 0.42 0.40 0.33 0.26 0.23 0.21 0.21 0.22 0.24 0.25 0.25 0.24 0.28 0.32 0.36 0.39"}, "peaks_in_eV_(and_Mb)": {"r²SCAN, whole hole": "534.9 (1.21), 537.6 (0.97)", "r²SCAN, half a hole": "535.6 (1.16), 537.6 (1.24)", "LAK, whole hole": "534.9 (1.21), 537.5 (0.91)"}, "edge_eV": {"r²SCAN, whole hole": 532.25, "r²SCAN, half a hole": 532.07, "LAK, whole hole": 532.22}, "mean_energy_eV": {"r²SCAN, whole hole": 538.11, "r²SCAN, half a hole": 538.38, "LAK, whole hole": 538.1}}, "absorption_with_the_defect": {"cross-section_in_Mb_at_every_0.5_eV_from_528_eV": {"r²SCAN, whole hole": "0.00 0.00 0.00 0.00 0.00 0.02 0.05 0.13 0.28 0.45 0.60 0.80 0.98 1.00 0.95 0.77 0.69 0.77 0.83 0.87 0.87 0.81 0.72 0.61 0.52 0.48 0.45 0.40 0.32 0.27 0.26 0.28 0.27 0.25 0.27 0.29 0.31 0.35 0.37 0.38 0.39", "r²SCAN, half a hole": "0.00 0.00 0.00 0.01 0.02 0.05 0.10 0.20 0.30 0.39 0.52 0.76 0.94 0.92 0.85 0.85 0.89 0.88 0.93 1.03 1.09 1.09 0.99 0.84 0.73 0.66 0.63 0.53 0.42 0.36 0.35 0.33 0.29 0.30 0.31 0.33 0.37 0.39 0.40 0.42 0.43", "LAK, whole hole": "0.00 0.00 0.00 0.00 0.00 0.02 0.06 0.15 0.30 0.44 0.58 0.78 0.97 1.00 0.95 0.77 0.70 0.76 0.80 0.83 0.82 0.74 0.66 0.56 0.49 0.46 0.43 0.40 0.33 0.28 0.27 0.28 0.27 0.26 0.28 0.29 0.31 0.34 0.36 0.37 0.39"}, "peaks_in_eV_(and_Mb)": {"r²SCAN, whole hole": "534.3 (1.01), 537.7 (0.88)", "r²SCAN, half a hole": "534.1 (0.95), 538.3 (1.10)", "LAK, whole hole": "534.4 (1.01), 537.7 (0.84)"}, "edge_eV": {"r²SCAN, whole hole": 531.91, "r²SCAN, half a hole": 531.74, "LAK, whole hole": 531.84}, "mean_energy_eV": {"r²SCAN, whole hole": 538.35, "r²SCAN, half a hole": 538.59, "LAK, whole hole": 538.32}}, "change_from_the_perfect_film_eV": {"edge": {"r²SCAN, whole hole": -0.35, "r²SCAN, half a hole": -0.33, "LAK, whole hole": -0.37}, "mean energy": {"r²SCAN, whole hole": 0.24, "r²SCAN, half a hole": 0.22, "LAK, whole hole": 0.23}}, "run_times": ["r²SCAN ground state, with core levels and field gradients, in VASP, 2 runs (179 to 180 atoms): 739 to 839 s each on 16 vCPUs (AMD EPYC).", "r²SCAN single point with a core hole, and its absorption at that density, in VASP, 2 runs (179 to 180 atoms): 2,443 to 3,057 s each on 16 vCPUs (AMD EPYC, Intel Xeon).", "r²SCAN single point with half a core hole, and its absorption at that density, in VASP, 2 runs (179 to 180 atoms): 2,887 to 3,002 s each on 16 vCPUs (AMD EPYC).", "LAK single point with a core hole, and its absorption at that density, in VASP, 2 runs (179 to 180 atoms): 2,389 to 3,640 s each on 16 vCPUs (AMD EPYC, Intel Xeon).", "LAK ground state, with core levels and field gradients, in VASP, 2 runs (179 to 180 atoms): 523 to 1,140 s each on 16 vCPUs (AMD EPYC)."]}